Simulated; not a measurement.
{"series": "Ions by the loss of X from SnEtX3, in the gas", "what_changes": "the ligand X", "about": "These values are gathered from the members' own records, and the series may have further members that aren't given here. A pair of members is compared in the methods that have both. The methods disagree on it if two put it in opposite orders, each by more than any stated margin, and it's otherwise too close to tell if one is within that margin. Signs are counted likewise. A percentage is null where the mean size is within the margin. Agreement between methods doesn't show that they're right.", "quantities": [{"quantity": "the threshold at 0 K of dissociative attachment, with the electron on what is lost, in eV", "methods_and_checks": ["A threshold is the least energy that an electron has to bring for the parts at rest, with no barrier or resonance calculated, and a negative one means that the step gives out energy. Single points in PySCF, in a triple-zeta basis with diffuse functions (quadruple zeta for CCSD(T)), on ωB97X-D3(BJ) structures, with a shared spin–orbit shift and, unless the value is vertical, zero-point energy. A member may never have been made. Each ion has the lowest form that any start reached. Other isomers weren't searched for, and may lie lower. Thresholds of attachment aren't checked against measurements."], "members": [{"member": "e⁻ + SnH3Et → SnH2Et + H⁻ (X = H)", "ωB97M-V": 2.45, "PBE0-D3(BJ)": 2.51, "r²SCAN-D4": 2.42, "B2GP-PLYP-D3(BJ)": 2.63, "CCSD(T)": 2.51}, {"member": "e⁻ + SnMe3Et → SnMe2Et + CH3⁻ (X = Me)", "ωB97M-V": 2.93, "PBE0-D3(BJ)": 2.96, "r²SCAN-D4": 2.81, "B2GP-PLYP-D3(BJ)": 2.96, "CCSD(T)": 2.95}, {"member": "e⁻ + SnEtCl3 → SnEtCl2 + Cl⁻ (X = Cl)", "ωB97M-V": 0.17, "PBE0-D3(BJ)": 0.16, "r²SCAN-D4": 0.08, "B2GP-PLYP-D3(BJ)": 0.18, "CCSD(T)": 0.24}], "agreement": {"margin": 0.05, "all methods": {"on_each_member's_sign": {"agree": 3, "disagree": 0}, "on_each_pair's_order": {"agree": 3, "disagree": 0}}, "PBE0-D3(BJ) against ωB97M-V": {"on_each_member's_sign": {"agree": 3, "disagree": 0}, "on_each_pair's_order": {"agree": 3, "disagree": 0}, "mean_difference": 0.0267, "mean_absolute_difference_as_percent_of_the_mean_size": 1.8, "mean_absolute_difference_in_changes_between_members_as_percent_of_their_mean_size": 2.5}, "r²SCAN-D4 against ωB97M-V": {"on_each_member's_sign": {"agree": 3, "disagree": 0}, "on_each_pair's_order": {"agree": 3, "disagree": 0}, "mean_difference": -0.08, "mean_absolute_difference_as_percent_of_the_mean_size": 4.3, "mean_absolute_difference_in_changes_between_members_as_percent_of_their_mean_size": 3.3}, "B2GP-PLYP-D3(BJ) against ωB97M-V": {"on_each_member's_sign": {"agree": 3, "disagree": 0}, "on_each_pair's_order": {"agree": 3, "disagree": 0}, "mean_difference": 0.0733, "mean_absolute_difference_as_percent_of_the_mean_size": 4.0, "mean_absolute_difference_in_changes_between_members_as_percent_of_their_mean_size": 6.2}, "CCSD(T) against ωB97M-V": {"on_each_member's_sign": {"agree": 3, "disagree": 0}, "on_each_pair's_order": {"agree": 3, "disagree": 0}, "mean_difference": 0.05, "mean_absolute_difference_as_percent_of_the_mean_size": 2.7, "mean_absolute_difference_in_changes_between_members_as_percent_of_their_mean_size": 1.8}}}, {"quantity": "the threshold at 0 K of dissociative ionisation, in eV", "methods_and_checks": ["A threshold is the least energy that an electron has to bring for the parts at rest, with no barrier or resonance calculated, and a negative one means that the step gives out energy. Single points in PySCF, in a triple-zeta basis with diffuse functions (quadruple zeta for CCSD(T)), on ωB97X-D3(BJ) structures, with a shared spin–orbit shift and, unless the value is vertical, zero-point energy. A member may never have been made. Each ion has the lowest form that any start reached. Other isomers weren't searched for, and may lie lower. The check that follows covers only the members that are marked as within it. On 16 measured thresholds of dissociative ionisation (of halomethanes, three hydrides and three carbonyls), ωB97M-V is off by a mean of 0.25 eV (2.1%), which passes the limit of 3% that was set beforehand, as do its trends."], "members": [{"member": "e⁻ + SnH3Et → SnH2Et⁺ + H + 2 e⁻ (X = H)", "ωB97M-V": 10.18, "PBE0-D3(BJ)": 10.09, "r²SCAN-D4": 10.2, "B2GP-PLYP-D3(BJ)": 10.09, "CCSD(T)": 10.25}, {"member": "e⁻ + SnMe3Et → SnMe2Et⁺ + CH3 + 2 e⁻ (X = Me)", "ωB97M-V": 9.22, "PBE0-D3(BJ)": 9.1, "r²SCAN-D4": 9.01, "B2GP-PLYP-D3(BJ)": 9.13, "CCSD(T)": 9.29}, {"member": "e⁻ + SnEtCl3 → SnEtCl2⁺ + Cl + 2 e⁻ (X = Cl)", "ωB97M-V": 11.42, "PBE0-D3(BJ)": 11.34, "r²SCAN-D4": 11.39, "B2GP-PLYP-D3(BJ)": 11.34, "CCSD(T)": 11.43}], "agreement": {"margin": 0.05, "all methods": {"on_each_member's_sign": {"agree": 3, "disagree": 0}, "on_each_pair's_order": {"agree": 3, "disagree": 0}}, "PBE0-D3(BJ) against ωB97M-V": {"on_each_member's_sign": {"agree": 3, "disagree": 0}, "on_each_pair's_order": {"agree": 3, "disagree": 0}, "mean_difference": -0.0967, "mean_absolute_difference_as_percent_of_the_mean_size": 0.9, "mean_absolute_difference_in_changes_between_members_as_percent_of_their_mean_size": 1.8}, "r²SCAN-D4 against ωB97M-V": {"on_each_member's_sign": {"agree": 3, "disagree": 0}, "on_each_pair's_order": {"agree": 3, "disagree": 0}, "mean_difference": -0.0733, "mean_absolute_difference_as_percent_of_the_mean_size": 0.8, "mean_absolute_difference_in_changes_between_members_as_percent_of_their_mean_size": 10.5}, "B2GP-PLYP-D3(BJ) against ωB97M-V": {"on_each_member's_sign": {"agree": 3, "disagree": 0}, "on_each_pair's_order": {"agree": 3, "disagree": 0}, "mean_difference": -0.0867, "mean_absolute_difference_as_percent_of_the_mean_size": 0.8, "mean_absolute_difference_in_changes_between_members_as_percent_of_their_mean_size": 0.5}, "CCSD(T) against ωB97M-V": {"on_each_member's_sign": {"agree": 3, "disagree": 0}, "on_each_pair's_order": {"agree": 3, "disagree": 0}, "mean_difference": 0.05, "mean_absolute_difference_as_percent_of_the_mean_size": 0.5, "mean_absolute_difference_in_changes_between_members_as_percent_of_their_mean_size": 2.7}}}, {"quantity": "the threshold at 0 K of dissociative attachment, with the electron on what remains, in eV", "methods_and_checks": ["A threshold is the least energy that an electron has to bring for the parts at rest, with no barrier or resonance calculated, and a negative one means that the step gives out energy. Single points in PySCF, in a triple-zeta basis with diffuse functions (quadruple zeta for CCSD(T)), on ωB97X-D3(BJ) structures, with a shared spin–orbit shift and, unless the value is vertical, zero-point energy. A member may never have been made. Each ion has the lowest form that any start reached. Other isomers weren't searched for, and may lie lower. Thresholds of attachment aren't checked against measurements."], "members": [{"member": "e⁻ + SnH3Et → SnH2Et⁻ + H (X = H)", "ωB97M-V": 1.47, "PBE0-D3(BJ)": 1.41, "r²SCAN-D4": 1.39, "B2GP-PLYP-D3(BJ)": 1.43, "CCSD(T)": 1.44}, {"member": "e⁻ + SnMe3Et → SnMe2Et⁻ + CH3 (X = Me)", "ωB97M-V": 1.41, "PBE0-D3(BJ)": 1.39, "r²SCAN-D4": 1.15, "B2GP-PLYP-D3(BJ)": 1.34, "CCSD(T)": 1.35}, {"member": "e⁻ + SnEtCl3 → SnEtCl2⁻ + Cl (X = Cl)", "ωB97M-V": 0.68, "PBE0-D3(BJ)": 0.74, "r²SCAN-D4": 0.74, "B2GP-PLYP-D3(BJ)": 0.62, "CCSD(T)": 0.66}], "agreement": {"margin": 0.05, "all methods": {"on_each_member's_sign": {"agree": 3, "disagree": 0}, "on_each_pair's_order": {"agree": 2, "disagree": 0, "too_close_to_tell": 1}}, "PBE0-D3(BJ) against ωB97M-V": {"on_each_member's_sign": {"agree": 3, "disagree": 0}, "on_each_pair's_order": {"agree": 2, "disagree": 0, "too_close_to_tell": 1}, "mean_difference": -0.00667, "mean_absolute_difference_as_percent_of_the_mean_size": 3.9, "mean_absolute_difference_in_changes_between_members_as_percent_of_their_mean_size": 15.2}, "r²SCAN-D4 against ωB97M-V": {"on_each_member's_sign": {"agree": 3, "disagree": 0}, "on_each_pair's_order": {"agree": 3, "disagree": 0}, "mean_difference": -0.0933, "mean_absolute_difference_as_percent_of_the_mean_size": 11.2, "mean_absolute_difference_in_changes_between_members_as_percent_of_their_mean_size": 40.5}, "B2GP-PLYP-D3(BJ) against ωB97M-V": {"on_each_member's_sign": {"agree": 3, "disagree": 0}, "on_each_pair's_order": {"agree": 3, "disagree": 0}, "mean_difference": -0.0567, "mean_absolute_difference_as_percent_of_the_mean_size": 4.8, "mean_absolute_difference_in_changes_between_members_as_percent_of_their_mean_size": 3.8}, "CCSD(T) against ωB97M-V": {"on_each_member's_sign": {"agree": 3, "disagree": 0}, "on_each_pair's_order": {"agree": 3, "disagree": 0}, "mean_difference": -0.0367, "mean_absolute_difference_as_percent_of_the_mean_size": 3.1, "mean_absolute_difference_in_changes_between_members_as_percent_of_their_mean_size": 5.1}}}]}